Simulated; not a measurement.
{"formula": "CoCrV4O12", "space_group": "P1", "property": "magnetic ground state among collinear orders", "method": {"name": "r²SCAN+U (U = 2.3 eV on Co, 1 eV on Cr and 1 eV on V)", "program": "dft", "known_error": "On oxides and halides with a U in our tests, it told rightly whether a magnet has a net moment or is an antiferromagnet in 158 of 184, missed measured ordered moments by 0.3 μB on average, and gave an order to 10 of 11 that really have none. Its competing phases and elements may have used any of our builds. Put on one zero, their energies agreed within 0.13 meV per atom in nine of ten, but about one magnetic run in fifty ended in another state."}, "notes": ["The moments are spins alone, and a site's is that within a sphere whose radius is about 0.4 of its atom's shortest bond.", "A label such as V4 counts that element's sites, in the structure's order.", "In our tests on oxides, the gap in r²SCAN with a U missed measured ones by 0.5 eV on average, and was about as often too wide as too narrow.", "With a U, an order of the d orbitals can distort a crystal far more than it really does."], "caution": "Some of these results are doubtful; see the notes after them.", "values": {"magnetic_order": "ferrimagnetic", "kind_of_order_is_decided_in_this_method": false, "net_moment_μB_per_formula_unit": 1.0, "magnetisation_T": 0.049, "site_moments_μB": {"Co": -2.55, "Cr": 2.42, "V4": 0.04, "V3": 0.67, "V2": 0.07, "O9": -0.06, "O3": -0.03, "O7": -0.05}, "list_of_orders": [{"order": "spins opposed in none of the Co–Cr pairs at 3.18 Å, none at 3.27 Å, none of the Cr–V3 pairs at 3.51 Å and all of the Co–V3 pairs at 5.38 Å", "energy_meV_per_magnetic_atom": -1.5}, {"order": "the ground state's order (spins opposed in all of the Co–Cr pairs at 3.18 Å, all at 3.27 Å, none of the Cr–V3 pairs at 3.51 Å and all of the Co–V3 pairs at 5.38 Å)", "energy_meV_per_magnetic_atom": -1.4}, {"order": "spins opposed in all of the Co–Cr pairs at 3.18 Å, none at 3.27 Å, none of the Cr–V3 pairs at 3.51 Å and all of the Co–V3 pairs at 5.38 Å", "energy_meV_per_magnetic_atom": -0.3}, {"order": "parallel spins", "energy_meV_per_magnetic_atom": 0}, {"order": "spins opposed in all of the Co–Cr pairs at 3.18 Å, all at 3.27 Å, all of the Cr–V3 pairs at 3.51 Å and all of the Co–V3 pairs at 5.38 Å", "energy_meV_per_magnetic_atom": 4.7}]}, "structure": {"cell": {"a": 5.704, "b": 6.631, "c": 6.71, "alpha": 83.75, "beta": 75.36, "gamma": 74.58}, "sites": [["Co", "1a", 0, 0, 0], ["Cr", "1a", 0.5114, 0.166, 0.8267], ["V", "1a", 0.0195, 0.8805, 0.5238], ["V", "1a", 0.0247, 0.4751, 0.1045], ["V", "1a", 0.5216, 0.2855, 0.3037], ["V", "1a", 0.5296, 0.6941, 0.7028], ["O", "1a", 0.0081, 0.704, 0.9697], ["O", "1a", 0.0202, 0.9998, 0.2969], ["O", "1a", 0.1473, 0.2652, 0.9423], ["O", "1a", 0.2201, 0.4527, 0.2677], ["O", "1a", 0.3281, 0.7467, 0.5339], ["O", "1a", 0.4297, 0.8833, 0.8766], ["O", "1a", 0.4688, 0.171, 0.544], ["O", "1a", 0.542, 0.4554, 0.81], ["O", "1a", 0.6198, 0.1245, 0.0882], ["O", "1a", 0.7311, 0.4597, 0.2471], ["O", "1a", 0.8293, 0.7022, 0.5592], ["O", "1a", 0.8856, 0.0549, 0.7122]], "relaxed_in": "r²SCAN+U (U = 2.3 eV on Co, 1 eV on Cr and 1 eV on V)", "starting_structure": "a calculated one from the Alexandria database"}, "ground_state": {"method": "r²SCAN+U", "program": "dft", "energy_above_hull_meV_per_atom": 49}, "notes_on_the_results": {"notes": ["By their coarse meshes of k-points, the list's energies can be several meV off.", "The crystal's relaxation began in space group C2 with 18 atoms in the primitive cell, and didn't keep that symmetry.", "The magnetic order is undecided, since the lowest states are too close to rank with confidence. One of them has opposed spins and no net moment, and the values are for another. Spins are opposed in all of the Co–Cr pairs at 3.17 Å and in all of the Co–V3 pairs at 3.23 Å. The pairs that O bridges at over 140° are Cr–O–V at 3.50 Å (146°), all parallel.", "This is the lowest state found from 33 collinear starts. The list's distances and energies, per magnetic atom, are from rougher runs with fewer k-points, on the structure relaxed from parallel spins. With the two compared states relaxed and with the full k-points, this state lies 1.8 meV per magnetic atom below parallel spins. The order that is lowest in the list ends 0.3 meV per magnetic atom above this one. In the rougher runs, an opposed order at −0.3 meV per magnetic atom has a gap in r²SCAN+U that is 0.17 eV wider than parallel spins'. The list leaves out further states, from +0.4 up. The atoms that count as magnetic here are all of the Co, all of the Cr and 1/4 of the V.", "The electrons with a U may settle in several states, and this is the lowest that a search found in this cell. The orbitals with a U have less symmetry than the starting structure, and the atoms were free to follow."]}}